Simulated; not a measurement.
{"material": "amorphous Ta₃₈Ni₂₆B₂₂W₁₄", "nominal_atomic_percent": {"B": 22.0, "Ni": 26.0, "Ta": 38.0, "W": 14.0}, "how_its_cells_were_made": "The learned potential PET-MAD-S 1.6 cooled 6 melts of about 100 atoms (starting temperature 4500 K) at 120 K/ps, with its pressure corrected to DFT's, to 45% of their starting temperature, and then to 300 K in a few ps. VASP, in r²SCAN at one k-point, without spin, then relaxed each glass's atoms and volume at 0 K. So fast a quench leaves more disorder than a real glass has, and the composition may really crystallise or unmix.", "cell": "Number 4 of 6. One cell's values scatter about the glass's.", "atoms_in_the_cell": {"B": 22, "Ni": 26, "Ta": 38, "W": 14}, "structure": {"method": "A learned potential's quench, relaxed in r²SCAN by VASP.", "cubic_cell_side_angstrom": 10.998, "positions_angstrom": {"B": [[1.3, 9.67, 8.29], [3.12, 10.87, 4.52], [5.74, 10.68, 6.62], [5.86, 0.52, 3.06], [9.96, 4.4, 10.63], [6.2, 3.33, 4.03], [9.92, 4.48, 6.1], [2.86, 10.13, 9.0], [4.73, 0.88, 0.16], [2.67, 3.61, 4.2], [5.64, 3.18, 5.61], [4.26, 8.83, 1.48], [10.21, 7.13, 3.14], [2.57, 8.85, 1.13], [6.89, 3.6, 10.21], [4.22, 3.99, 7.83], [3.16, 5.33, 7.19], [2.55, 3.35, 10.5], [9.55, 8.43, 2.33], [1.18, 0.94, 1.33], [1.71, 9.98, 5.05], [3.95, 8.15, 5.81]], "Ni": [[5.64, 8.68, 7.19], [3.67, 10.01, 10.83], [10.06, 9.08, 7.05], [7.38, 8.08, 0.2], [10.91, 4.49, 1.51], [1.34, 9.84, 2.32], [7.85, 1.05, 1.87], [0.82, 3.36, 3.69], [9.64, 8.72, 0.09], [3.81, 4.02, 5.85], [5.93, 6.42, 8.5], [8.17, 2.83, 3.49], [1.94, 0.82, 8.46], [10.95, 2.02, 7.75], [3.81, 4.31, 0.75], [9.28, 0.54, 3.88], [6.64, 1.58, 10.69], [3.72, 7.22, 7.57], [3.01, 6.29, 5.26], [0.67, 10.82, 6.53], [0.71, 6.93, 4.35], [7.46, 6.8, 6.8], [1.52, 6.04, 8.12], [8.72, 2.79, 7.16], [9.32, 0.35, 6.38], [2.8, 1.29, 10.8]], "Ta": [[10.2, 10.86, 8.76], [4.66, 2.76, 9.71], [6.94, 1.25, 5.06], [6.49, 3.82, 7.91], [2.87, 8.35, 3.67], [10.17, 2.39, 5.26], [1.15, 10.25, 10.64], [5.66, 2.52, 1.82], [5.27, 9.79, 4.5], [10.25, 2.21, 2.13], [5.12, 10.7, 9.02], [10.16, 10.57, 1.6], [8.02, 10.56, 10.55], [1.45, 8.08, 6.51], [4.47, 4.88, 3.26], [8.8, 2.47, 9.65], [0.67, 7.6, 1.43], [6.07, 5.4, 0.34], [10.46, 4.56, 8.33], [7.76, 9.76, 3.0], [5.2, 8.0, 10.24], [3.52, 0.18, 2.17], [0.47, 2.4, 10.45], [4.52, 1.72, 7.03], [7.9, 8.45, 8.67], [1.26, 5.3, 10.66], [5.54, 6.64, 5.31], [8.97, 6.4, 1.08], [8.23, 7.23, 4.17], [7.7, 4.47, 5.54], [10.56, 9.27, 4.35], [7.4, 0.65, 7.92], [10.77, 7.78, 9.18], [5.9, 7.5, 2.36], [2.38, 7.91, 9.75], [7.79, 9.4, 5.95], [1.12, 0.81, 3.72], [9.91, 4.95, 3.8]], "W": [[2.38, 2.81, 1.89], [1.98, 1.98, 5.98], [8.17, 5.48, 9.53], [3.31, 10.1, 6.7], [3.48, 6.74, 1.11], [8.27, 3.64, 0.98], [1.91, 5.47, 2.82], [2.13, 3.44, 8.24], [3.76, 5.49, 9.46], [1.1, 4.7, 5.84], [5.88, 10.34, 1.17], [9.84, 6.63, 6.47], [7.12, 5.07, 2.89], [4.24, 1.98, 4.16]]}}, "density": {"method": "The volume that VASP's r²SCAN gave after the learned potential's quench.", "known_error": "Against 31 measured amorphous metals it was 3% high on average, and its root-mean-square error in a change was 9%.", "g_per_cm3": 14.0}, "resistivity": {"method": "Calculated by the Kubo–Greenwood formula, in r²SCAN without spin, by our plane-wave PAW DFT code, at 500 eV on a shifted 3×3×3 mesh. The formula's delta function is broadened to a half-width of 0.1 eV at 1/e of its height. The conductivity is averaged over the axes. The structure is VASP's relaxed one, with no thermal motion, so the temperature enters only by the Fermi function. Spin–orbit coupling, localisation beyond the cell, and a real sample's impurities, voids and surfaces are left out.", "known_error": "It narrowly missed our bar on 93 measured amorphous metals with under 40% of Mn, Fe and Co. It was about 10% low on average, and the root-mean-square error of the logarithm was 26% (32% among films), against 53% for one constant. By a split made afterwards, the 71 that are based on transition metals give 21% against 28%, with 83% of clearly different pairs in the right order, where our bar is 85%. All ten that measure over 300 µΩ cm came out at 0.4 to 0.7 of that. Only one of the 93 held nitrogen, and none was a boride or phosphide of an early transition metal.", "cautions": ["Some of these results are doubtful; see the notes after them."], "at_300_k_microohm_cm": 176.0, "at_other_broadenings_microohm_cm": {"0.05 eV": 195.0, "0.2 eV": 172.0, "0.4 eV": 168.0}, "notes_on_the_results": {"cautions": ["In this cell, the program found no broadening at which the conductivity is level at 300 K.", "Among the checked alloys that were calculated at 100 to 200 µΩ cm, one constant did as well as this method (22%), so a small difference from another such alloy may not be real."]}}, "density_of_states": {"method": "Our sums over the same levels, in r²SCAN without spin, by our plane-wave PAW DFT code, each broadened by exp(−x²/s²) with s = 0.15 eV, and counting both spins.", "known_error": "It wasn't checked against measurements. A measured Sommerfeld coefficient is larger than the bare one, by the electrons' coupling to vibrations and spins.", "at_the_fermi_level_per_ev_and_atom": 0.61}, "run_times": ["r²SCAN ground state and Kubo–Greenwood sums in our DFT code (100 atoms): 217 s on 16 vCPUs (AMD EPYC)."]}